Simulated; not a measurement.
{"formula": "PdCrSbO6", "space_group": "P4_2nm", "property": "lattice thermal conductivity", "of": {"temperature_K": 300}, "method": {"name": "the phonons' Boltzmann equation with three-phonon, four-phonon and isotope scattering but none by spins, and wave-like tunnelling between branches, on forces from r²SCAN+U", "program": "The DFT code, phono3py 4.13 and FourPhonon 1.3, with our own scripts for the force constants", "known_error": "In our test of r²SCAN near 300 K on 44 crystals that are bonded in three dimensions, it lay typically 13% above single crystals' measured values and 50% above polycrystals', and one in ten was off by a factor of 2. None of those was a metal or a magnet, or held hydrogen."}, "notes": ["The conductivity is a mean over directions, for the perfect lattice as it is at 0 K, whether or not that survives to this temperature.", "The force constants were fitted to the forces in 40 randomly displaced supercells, with Born charges found by perturbation theory with PBEsol+U, on the crystal as relaxed in that, with a U of 2.8 eV on Cr.", "The forces are those of the antiferromagnetic state that was calculated, at 0 K. Heat that the spins carry is left out, and so is their scattering of phonons. That scattering would lower the lattice's part, above all where the spins are disordered. In our test at 300 K, MnF₂, MnO and MnTe, and NiO and Fe₂O₃ with a U, came out at 0.7 to 1.4 times their measured conductivities, but Cr₂O₃ at 3.4 times.", "The strongest bonds set the cubic forces' share, which says little of a loosely held atom.", "The carriers' medians are weighted by the heat that each mode carries, and that of the free path needn't be the product of the other two. These medians follow whichever modes still carry the heat, so more scattering can raise them.", "Branches are counted from the lowest at each wavevector.", "The phonons' mesh has 405 wavevectors, and a listed mode's share of the heat is that of all its equivalent wavevectors together. The modes nearest Γ also stand for the longer waves that the mesh misses, so their shares, and those of the lowest frequencies, depend on the mesh.", "Tunnelling between branches is in the conductivity, and is left out of the shares of the heat and of the medians.", "The grains' walls are taken to scatter every phonon. The values by axis within one grain include tunnelling.", "The crystal is taken as perfectly ordered, and any mixing of its elements on one kind of site, as in a solid solution, would usually lower the conductivity, and greatly if their masses differ widely.", "An element's sites are numbered in the order in which the structure lists them.", "The heat capacity and the diffusivity too are the vibrations' alone.", "Wavevectors q are in the reciprocal axes of the conventional cell.", "The values leave out spin–orbit coupling.", "The remaining notes are on the crystal's structure and ground state.", "In our tests on oxides, the gap in r²SCAN with a U missed measured ones by 0.5 eV on average, and was about as often too wide as too narrow.", "r²SCAN+U can choose the wrong magnetic order, or give one to a crystal that really has none."], "structure": {"cell": {"a": 4.572, "c": 9.241}, "sites": [["Pd", "2a", 0, 0, 0], ["Cr", "2a", 0, 0, 0.333], ["Sb", "2a", 0, 0, 0.6658], ["O", "4c", 0.1925, 0.1925, 0.1689], ["O", "4c", 0.1924, 0.1924, 0.4993], ["O", "4c", 0.1946, 0.1946, 0.8315]], "relaxed_in": "r²SCAN+U (U = 1 eV on Cr)", "starting_structure": "a calculated one from the Alexandria database"}, "values": {"conductivity_W_per_m_K": 29, "conductivity_by_axis_W_per_m_K": {"a": 25, "b": 25, "c": 37}, "isotopically_pure_conductivity_W_per_m_K": 30, "conductivity_in_100_nm_grains_W_per_m_K": 16, "conductivity_by_axis_within_one_100_nm_grain_W_per_m_K": {"a": 14, "b": 14, "c": 18}, "frequency_below_which_heat_is_carried_in_100_nm_grains_cm-1": {"50%": 123, "90%": 264}, "percent_of_heat_by_the_lowest_three_branches_in_100_nm_grains": 53, "lattice_thermal_diffusivity_mm2_per_s": 11, "isochoric_heat_capacity_MJ_per_m3_K": 2.75, "heat_carriers": {"median_free_path_nm": 78, "median_speed_km_per_s": 4.0, "median_lifetime_ps": 19, "percent_of_heat_capacity_that_carries_half_the_heat": 1.8}, "frequency_below_which_heat_is_carried_cm-1": {"50%": 104, "90%": 201}, "percent_of_heat_by_frequency_cm-1": {"0 to 50": 16, "50 to 100": 30, "100 to 150": 34, "150 to 200": 10, "200 to 250": 3, "250 to 300": 4, "over 300": 3}, "percent_of_heat_by_branch": {"1": 31, "2": 23, "3": 11, "4": 8, "5": 3, "6": 8, "7 to 54": 16}, "modes_that_carry_the_most_heat": [{"branch": 1, "at": "q = (1/9, 0, 0)", "equivalent_wavevectors": 4, "frequency_cm-1": 35, "speed_km_per_s": 4.3, "lifetime_ps": 140, "percent_of_heat": 3.8}, {"branch": 6, "at": "q = (1/9, 0, 2/5)", "equivalent_wavevectors": 8, "frequency_cm-1": 133, "speed_km_per_s": 7.6, "lifetime_ps": 25, "percent_of_heat": 2.7}, {"branch": 1, "at": "q = (1/9, 0, 1/5)", "equivalent_wavevectors": 8, "frequency_cm-1": 42, "speed_km_per_s": 3.9, "lifetime_ps": 62, "percent_of_heat": 2.3}, {"branch": 3, "at": "q = (0, 0, 1/5)", "equivalent_wavevectors": 2, "frequency_cm-1": 62, "speed_km_per_s": 8.5, "lifetime_ps": 50, "percent_of_heat": 2.2}, {"branch": 4, "at": "q = (1/9, 1/9, 1/5)", "equivalent_wavevectors": 8, "frequency_cm-1": 107, "speed_km_per_s": 7.3, "lifetime_ps": 19, "percent_of_heat": 2.1}, {"branch": 2, "at": "q = (1/9, 1/9, 1/5)", "equivalent_wavevectors": 8, "frequency_cm-1": 64, "speed_km_per_s": 4.6, "lifetime_ps": 44, "percent_of_heat": 2.0}, {"branch": 2, "at": "q = (1/9, 0, 1/5)", "equivalent_wavevectors": 8, "frequency_cm-1": 55, "speed_km_per_s": 5.2, "lifetime_ps": 31, "percent_of_heat": 1.9}, {"branch": 1, "at": "q = (0, 0, 1/5)", "equivalent_wavevectors": 2, "frequency_cm-1": 31, "speed_km_per_s": 4.2, "lifetime_ps": 170, "percent_of_heat": 1.9}], "heat_capacity_weighted_anharmonic_linewidth_percent_of_frequency": 0.61, "cubic_forces_at_classical_thermal_displacements_percent_of_harmonic": 13, "four_phonon_percent_of_heat_carrying_phonons_scattering": 12, "tunnelling_percent_of_conductivity": 1}, "ground_state": {"method": "r²SCAN+U", "program": "dft", "energy_above_hull_meV_per_atom": 7, "magnetic_order": "antiferromagnetic"}, "notes_on_the_results": {"notes": ["The conductivity would be 16% higher without four-phonon scattering, and 2% lower in the relaxation-time approximation.", "Our own correction for the longest sound waves, which phono3py's mesh samples poorly, gives 10% of the conductivity.", "By the fitted force constants, the lowest optical mode at Γ is 65 cm⁻¹, moving the atoms mostly perpendicular to c, with 100% of its kinetic energy on O (37% on O1 and 34% on O2); and the lowest mode of the waves that double the cell, at Z, is 74 cm⁻¹, moving the atoms mostly perpendicular to c, with 37% of its kinetic energy on Sb, 26% on Pd, 24% on O and 14% on Cr. A mode can be low because its atoms are heavy, so these shares needn't show which atom is held most loosely.", "A separate calculation of its harmonic spectrum, by frozen waves, found no imaginary mode at its own wavevectors."]}, "run_times": {"this_property": ["Drawing of randomly displaced supercells: 3 s on 4 vCPUs (AMD EPYC).", "r²SCAN+U single point, 44 runs (spin-polarised): from 39 s (108 atoms, 6 k-points) to 4.1 min (180 atoms, 12 k-points) on 16 vCPUs, summing to 65 min.", "PBEsol+U single point (36 atoms, 32 k-points, spin-polarised): 25 s on 4 vCPUs (AMD EPYC).", "PBEsol+U single point, 2 runs (36 atoms, spin-polarised): 18 s (100 k-points) and 21 s (128 k-points) on 16 vCPUs (AMD EPYC).", "PBEsol+U relaxation (36 atoms, 75 k-points, spin-polarised, 5 steps): 26 s on 16 vCPUs (AMD EPYC).", "PBEsol+U single point with band energies, 3 runs (36 atoms, 100 k-points, spin-polarised): from 24 s (bands at 24 k-points) to 49 s (bands at 39 k-points) on 16 vCPUs (AMD EPYC), summing to 99 s.", "PBEsol+U DFPT permittivity and Born charges with their ground state (36 atoms, 100 k-points, further k-points of its own for the field's response, spin-polarised): 79 s on 16 vCPUs (AMD EPYC).", "phono3py and FourPhonon, phonon Boltzmann transport with three-phonon scattering and randomly sampled four-phonon processes, after a fit of force constants to given forces (18 atoms, 405 three-phonon q-points): 3.0 min on 16 vCPUs (AMD EPYC).", "Together these used 19 vCPU-hours."]}}